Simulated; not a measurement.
{"material": "amorphous SiO₂/largely crystalline HfO₂ with an oxide layer of 50% La and 50% Lu, at 10.9×10¹⁴ cations/cm²", "family": "thinner and thicker dipole layers between amorphous silica and largely crystalline hafnia", "design": {"dopant": "La", "codopant": "Lu", "share": 50, "cations": 12}, "added_cations_1e14_per_cm2": {"La": 5.44, "Lu": 5.44}, "method": "Learned potentials made this structure. NEP89 quenched the two films, and PET-MAD relaxed them, and then, with every mass set to 25 u, melted the middle of the stack at 5000 K, held it at 3200 K for 4.5 ps, cooled it to 1400 K in 9 ps and then to 100 K, and relaxed it. r²SCAN at 500 eV (PAW, Γ point, dipole correction) then relaxed it for up to 12 steps, towards 0.12 eV/Å. Atoms tagged 0 stayed where the potentials put them, and those tagged 2 moved as one body. The undoped stacks' and crystalline oxides' values were calculated beforehand in the DFT code, with the same PAW files. A threshold shift is the vacuum step of a blank, which is the same stack with a layer of HfO₂, less this stack's. The blank's layer has as many cations as this one. What HSE06 adds to the blank is taken from a blank with eight. No cell was tested for whether bonds still join the silica to the hafnia.", "check_against_measurements": "At this dose the method failed its check. With La, Al and Y, mean shifts from the blank were 0.37 V off, where predicting no shift gives 0.29, though the three came out in the measured order. From the stack with no layer, which wasn't the check's zero, they were 0.20 V off. The measured values were interpolated or scaled from other doses, and the other elements and quantities are unchecked at this one. Measured with La alone, in other stacks: −55 mV for each 10¹⁴/cm² (Suarez-Segovia et al., IEEE Electron Device Letters), and −0.35 V from a cap of unknown dose (Sato et al., VLSI Symposium 2008). No measured shift was compared for Lu.", "limits": "There is no silicon channel, gate metal or fixed charge, and the layer was put at the interface by hand. The potentials have no explicit long-range electrostatics. PET-MAD's energies favour large dipoles more than r²SCAN's do, so it probably exaggerates differences between layers. The slab's free faces can set its gap. The melt's height is fixed by an assumed volume for each oxide, which the added thickness mostly repeats.", "note": "This is one small glass. Its step scatters from glass to glass by 0.6 to 1.2 V, depending on the layer, so only the mean of many is a prediction. A state's shares are as the DFT code divides it among the atoms, and another division would give other shares.", "zero_of_the_shifts": "The blank only adds HfO₂ to HfO₂, which should shift nothing, yet its vacuum step lies 0.41 ± 0.05 V from that of the stack with no layer, for an unknown cause. So the zero of these shifts is unsure by about that much, and those from the blank were mostly more negative than the measured ones.", "threshold_shift_of_all_cells_V": {"mean": -0.626, "standard_error": 0.07, "cells": 127, "mean_from_the_stack_with_no_layer": -0.213}, "r2SCAN": {"vacuum_step_hafnia_less_silica_eV": -1.88, "slab_gap_eV": 3.839, "highest_filled_state_shares": {"Si": 0.01, "O": 0.86, "Hf": 0.0, "La": 0.08, "Lu": 0.04}, "lowest_empty_state_shares": {"Si": 0.0, "O": 0.39, "Hf": 0.61, "La": 0.0, "Lu": 0.0}, "threshold_shift_V": -0.37, "largest_force_left_eV_per_angstrom": 0.304, "dopants": {"La": {"effective_coordination_number": 5.34, "oxygen_bond_angstrom": 2.429, "share_of_its_oxygens_on_Si": 0.34, "share_of_its_oxygens_on_Hf": 0.45}, "Lu": {"effective_coordination_number": 5.53, "oxygen_bond_angstrom": 2.222, "share_of_its_oxygens_on_Si": 0.5, "share_of_its_oxygens_on_Hf": 0.25}}, "Si_O_Si_bridges": 41, "oxygens_on_one_Si": 14, "O_O_bonds": 0}, "structure_from_the_learned_potentials": {"cell_angstrom": [10.5, 10.5, 31.0], "elements": "Si O O O O Si Si O O O Si O Si O O Si Si O Si Si O O O O O O O Si O O Si O O O O O O O Si O Si Si O O Si O Si O O O O Si O O O O Si O O O Si O O Si O O Si O O Si Si Si O Hf Hf O O O O O O O O Hf O Hf O O O O O Hf O Hf O Hf O O O O O Hf Hf O O Hf Hf O O O O O Hf Hf O O O O Hf Hf O O O O Hf Hf O O O O Hf Hf O O Hf Hf O Hf Hf O O O Hf O La La O O O Lu O La O La O O O O O Lu O La O Lu O Lu O O O Lu O La O Lu", "tags": "000001011011011100101010101100101100001101100101011011011110000110100100221222121111112221212121122121112212111222111122122112111222222112212211111111111111111111111111111111", "positions_angstrom": [[2.89, 8.423, 6.02], [7.888, 6.806, 6.368], [8.286, 2.009, 7.347], [9.665, 8.575, 5.872], [4.387, 8.602, 5.445], [9.116, 0.439, 17.593], [6.776, 9.222, 8.902], [4.248, 3.65, 9.95], [0.115, 4.004, 13.148], [8.072, 8.752, 8.038], [9.304, 0.161, 12.482], [10.161, 2.26, 11.152], [1.938, 3.24, 7.087], [7.176, 0.01, 9.789], [8.658, 6.399, 13.691], [9.143, 5.883, 10.193], [1.843, 8.073, 8.561], [3.144, 2.26, 6.608], [0.846, 3.562, 14.556], [1.388, 6.0, 6.562], [5.89, 1.955, 10.827], [4.971, 0.527, 5.855], [1.798, 7.243, 12.574], [1.742, 9.541, 5.663], [7.842, 5.535, 11.177], [8.966, 5.626, 8.557], [10.311, 4.807, 10.618], [7.376, 6.012, 12.693], [0.643, 9.047, 8.02], [0.4, 2.81, 6.783], [0.267, 0.944, 10.339], [2.182, 4.626, 6.324], [6.635, 7.537, 12.556], [4.528, 1.914, 13.654], [7.006, 9.18, 5.61], [5.868, 2.868, 6.299], [1.496, 6.551, 8.094], [10.315, 5.756, 6.265], [2.69, 7.138, 11.235], [6.221, 8.118, 9.966], [8.16, 8.385, 6.444], [6.653, 0.585, 11.217], [8.596, 9.788, 18.567], [10.125, 0.452, 6.392], [8.85, 5.644, 6.933], [1.814, 0.713, 10.589], [0.329, 9.528, 6.482], [2.131, 8.186, 10.123], [4.987, 1.571, 8.359], [0.094, 0.784, 13.239], [9.65, 7.298, 10.729], [9.874, 1.693, 7.364], [9.859, 10.234, 11.004], [6.325, 5.006, 13.326], [2.157, 7.042, 5.585], [4.189, 7.654, 11.66], [5.667, 8.271, 11.48], [1.958, 3.474, 11.319], [7.837, 0.884, 12.276], [5.635, 9.435, 7.775], [4.702, 1.822, 6.766], [6.578, 3.609, 8.661], [3.113, 8.473, 7.637], [0.322, 3.65, 11.584], [0.091, 2.35, 15.337], [1.97, 3.516, 8.672], [2.709, 4.131, 10.008], [10.328, 1.296, 8.849], [8.047, 4.34, 6.469], [5.456, 2.703, 9.448], [7.188, 3.207, 7.191], [5.518, 9.542, 6.162], [3.488, 2.007, 23.727], [10.488, 0.536, 25.12], [1.483, 7.097, 19.147], [6.984, 2.006, 23.732], [5.233, 4.494, 25.497], [5.239, 6.935, 25.548], [5.268, 8.543, 21.967], [5.24, 9.743, 25.494], [4.805, 5.316, 18.131], [3.29, 0.124, 17.929], [0.229, 0.705, 17.468], [3.414, 9.262, 21.372], [7.198, 6.293, 19.411], [0.022, 4.598, 21.347], [10.485, 4.534, 23.54], [10.482, 7.258, 23.735], [10.493, 9.786, 23.536], [3.642, 3.055, 19.985], [1.741, 9.741, 25.491], [5.222, 6.959, 19.131], [3.485, 4.535, 23.542], [3.494, 4.459, 21.384], [10.486, 2.009, 23.734], [7.092, 5.038, 21.263], [1.686, 8.307, 21.955], [3.486, 7.256, 23.738], [8.734, 4.494, 25.496], [1.983, 0.115, 21.042], [6.99, 7.254, 23.729], [5.407, 2.059, 20.281], [8.625, 7.736, 18.799], [7.004, 3.536, 19.909], [1.74, 1.682, 25.544], [3.489, 0.536, 25.119], [6.863, 9.616, 21.341], [8.732, 6.938, 25.555], [8.132, 7.663, 16.85], [5.641, 1.689, 18.348], [10.167, 6.534, 18.175], [3.492, 9.78, 23.537], [6.986, 5.788, 25.124], [8.734, 3.124, 24.022], [10.079, 0.822, 20.526], [5.101, 5.775, 20.984], [2.373, 10.338, 14.755], [0.071, 8.432, 19.743], [6.985, 0.538, 25.123], [8.736, 8.374, 24.02], [4.726, 0.151, 20.445], [1.734, 4.49, 25.496], [8.74, 9.747, 25.488], [5.242, 3.354, 21.934], [8.733, 2.183, 20.202], [1.736, 8.372, 24.02], [6.467, 8.77, 19.546], [8.941, 5.84, 21.294], [5.016, 8.121, 17.489], [5.234, 1.687, 25.55], [5.235, 3.126, 24.022], [5.239, 8.372, 24.021], [1.73, 6.933, 25.55], [6.987, 9.784, 23.539], [10.481, 5.786, 25.126], [5.134, 10.02, 18.173], [1.72, 3.464, 21.926], [1.737, 3.124, 24.02], [3.483, 5.786, 25.127], [8.677, 8.858, 21.752], [8.734, 1.687, 25.549], [6.987, 4.532, 23.541], [0.145, 9.611, 21.385], [7.171, 1.048, 20.934], [7.162, 9.054, 15.25], [3.775, 1.464, 15.94], [5.673, 10.421, 16.266], [3.385, 7.936, 19.803], [2.793, 5.701, 10.449], [9.641, 6.312, 15.98], [5.655, 9.9, 11.835], [2.628, 7.795, 15.152], [8.682, 0.066, 16.059], [6.641, 3.861, 17.479], [8.584, 1.936, 18.091], [10.293, 3.483, 19.628], [3.532, 5.778, 14.883], [2.077, 3.097, 17.442], [2.366, 3.12, 14.235], [4.555, 4.076, 13.95], [0.746, 4.807, 15.632], [1.842, 1.573, 19.273], [4.838, 3.577, 15.973], [3.16, 4.859, 16.801], [8.659, 4.527, 16.704], [10.343, 3.305, 17.248], [0.34, 8.037, 15.024], [2.258, 6.783, 17.365], [8.966, 9.36, 13.411], [0.249, 0.041, 15.202], [8.812, 3.335, 21.871], [2.708, 1.111, 12.661], [1.725, 5.592, 20.462], [10.156, 7.662, 12.745]]}, "structure_after_r2SCAN": {"cell_angstrom": [10.5, 10.5, 31.0], "elements": "Si O O O O Si Si O O O Si O Si O O Si Si O Si Si O O O O O O O Si O O Si O O O O O O O Si O Si Si O O Si O Si O O O O Si O O O O Si O O O Si O O Si O O Si O O Si Si Si O Hf Hf O O O O O O O O Hf O Hf O O O O O Hf O Hf O Hf O O O O O Hf Hf O O Hf Hf O O O O O Hf Hf O O O O Hf Hf O O O O Hf Hf O O O O Hf Hf O O Hf Hf O Hf Hf O O O Hf O La La O O O Lu O La O La O O O O O Lu O La O Lu O Lu O O O Lu O La O Lu", "tags": "000001011011011100101010101100101100001101100101011011011110000110100100221222121111112221212121122121112212111222111122122112111222222112212211111111111111111111111111111111", "positions_angstrom": [[2.89, 8.423, 6.02], [7.888, 6.806, 6.368], [8.286, 2.009, 7.347], [9.665, 8.575, 5.872], [4.387, 8.602, 5.445], [8.957, -0.149, 17.15], [6.776, 9.222, 8.902], [4.29, 3.589, 9.989], [0.091, 3.777, 12.97], [8.072, 8.752, 8.038], [9.224, -0.388, 12.144], [10.555, 1.7, 11.384], [1.938, 3.24, 7.087], [7.128, 0.021, 9.755], [8.595, 6.165, 13.626], [9.225, 5.533, 10.165], [1.843, 8.073, 8.561], [3.144, 2.26, 6.608], [0.851, 3.096, 14.26], [1.388, 6.0, 6.562], [5.981, 1.932, 10.841], [4.971, 0.527, 5.855], [1.943, 7.092, 12.585], [1.742, 9.541, 5.663], [7.851, 5.421, 11.075], [8.966, 5.626, 8.557], [10.017, 4.095, 10.363], [7.355, 5.743, 12.592], [0.643, 9.047, 8.02], [0.4, 2.81, 6.783], [0.335, 0.578, 10.169], [2.182, 4.626, 6.324], [6.465, 7.201, 12.523], [4.522, 1.483, 13.262], [7.006, 9.18, 5.61], [5.868, 2.868, 6.299], [1.496, 6.551, 8.094], [10.315, 5.756, 6.265], [2.72, 7.056, 11.186], [6.324, 8.046, 9.938], [8.16, 8.385, 6.444], [6.68, 0.519, 11.233], [8.436, 9.241, 18.167], [10.125, 0.452, 6.392], [8.85, 5.644, 6.933], [1.887, 0.283, 10.234], [0.329, 9.528, 6.482], [2.089, 8.106, 10.129], [4.987, 1.571, 8.359], [0.131, -0.394, 12.966], [10.102, 6.692, 10.802], [9.874, 1.693, 7.364], [9.766, 9.922, 10.613], [6.371, 4.644, 13.17], [2.157, 7.042, 5.585], [4.193, 7.671, 11.516], [5.717, 8.151, 11.427], [1.98, 3.355, 11.22], [7.994, 0.708, 12.166], [5.635, 9.435, 7.775], [4.702, 1.822, 6.766], [6.578, 3.609, 8.661], [3.113, 8.473, 7.637], [0.344, 3.28, 11.451], [0.097, 1.781, 14.843], [1.97, 3.516, 8.672], [2.753, 4.074, 9.984], [10.328, 1.296, 8.849], [8.047, 4.34, 6.469], [5.504, 2.664, 9.461], [7.188, 3.207, 7.191], [5.518, 9.542, 6.162], [3.375, 1.236, 23.2], [10.374, -0.234, 24.593], [1.35, 6.442, 18.798], [6.87, 1.236, 23.204], [5.119, 3.723, 24.969], [5.125, 6.164, 25.02], [5.168, 7.818, 21.443], [5.126, 8.973, 24.966], [4.658, 4.636, 17.789], [3.153, -0.638, 17.458], [0.073, 0.2, 17.168], [3.311, 8.582, 20.883], [7.087, 5.583, 19.017], [-0.063, 3.873, 20.84], [10.371, 3.764, 23.012], [10.369, 6.487, 23.207], [10.38, 9.015, 23.008], [3.566, 2.379, 19.439], [1.627, 8.97, 24.963], [5.101, 6.251, 18.768], [3.372, 3.764, 23.014], [3.396, 3.721, 20.875], [10.372, 1.238, 23.206], [7.024, 4.318, 20.786], [1.563, 7.584, 21.419], [3.372, 6.485, 23.21], [8.62, 3.723, 24.968], [1.888, -0.565, 20.615], [6.877, 6.483, 23.201], [5.312, 1.363, 19.699], [8.506, 7.146, 18.484], [6.877, 2.84, 19.409], [1.626, 0.912, 25.016], [3.375, -0.234, 24.591], [6.736, 8.939, 20.82], [8.618, 6.168, 25.027], [8.07, 7.031, 16.568], [5.493, 0.989, 17.765], [10.029, 5.83, 17.952], [3.378, 9.01, 23.009], [6.873, 5.017, 24.596], [8.621, 2.353, 23.495], [9.982, 0.203, 20.139], [5.0, 5.042, 20.582], [2.496, 9.873, 14.443], [0.005, 7.912, 19.192], [6.871, -0.232, 24.595], [8.622, 7.603, 23.492], [4.653, -0.569, 19.925], [1.62, 3.72, 24.968], [8.626, 8.976, 24.96], [5.098, 2.552, 21.427], [8.606, 1.481, 19.692], [1.622, 7.601, 23.492], [6.389, 8.042, 19.031], [8.869, 5.133, 20.858], [4.764, 7.364, 17.063], [5.12, 0.916, 25.022], [5.122, 2.355, 23.494], [5.125, 7.601, 23.493], [1.616, 6.162, 25.022], [6.873, 9.013, 23.011], [10.368, 5.016, 24.598], [4.992, 9.256, 17.681], [1.614, 2.686, 21.398], [1.623, 2.354, 23.492], [3.37, 5.015, 24.599], [8.552, 8.133, 21.143], [8.62, 0.916, 25.022], [6.874, 3.761, 23.013], [0.048, 8.968, 20.884], [7.052, 0.361, 20.425], [7.226, 8.371, 14.796], [3.91, 0.934, 15.576], [5.526, 9.588, 15.766], [3.291, 7.23, 19.383], [2.837, 5.633, 10.405], [9.66, 5.778, 15.745], [5.761, 9.761, 11.839], [2.839, 7.376, 15.089], [8.705, -0.543, 15.598], [6.615, 3.368, 17.015], [8.392, 1.35, 17.585], [10.189, 2.78, 19.13], [3.531, 5.321, 14.585], [2.03, 2.386, 17.003], [2.378, 2.708, 13.933], [4.539, 3.649, 13.552], [0.756, 4.229, 15.448], [1.754, 0.921, 18.841], [4.833, 3.095, 15.56], [3.044, 4.218, 16.394], [8.646, 3.953, 16.259], [10.258, 2.657, 16.834], [0.348, 7.663, 14.925], [2.112, 6.117, 17.047], [8.563, 8.778, 12.75], [0.444, -0.485, 15.048], [8.67, 2.63, 21.355], [2.668, 0.63, 12.361], [1.636, 4.882, 20.056], [10.284, 7.435, 12.745]]}, "run_times": ["melt and quench of 2 cells with the learned potential PET-MAD, 64 runs (174 atoms): 2,757 to 5,370 s each on 4 vCPUs (AMD EPYC, Intel Xeon).", "r²SCAN relaxation, 128 runs (174 atoms): 119 to 1,285 s each on 16 vCPUs (AMD EPYC, Intel Xeon).", "HSE06 single point, 3 runs (174 atoms): 583 to 1,109 s each on 16 vCPUs (AMD EPYC, Intel Xeon)."]}